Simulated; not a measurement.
{"step": "SiH3N(CH3)2* → N(CH3)2* + SiH3*", "covered_by": "PF3*, 5 in the cell, or 3.7 a nm²", "face": "Mo₃Si(110)", "about": "Part of a network of reactions for the thermal atomic layer deposition of Mo3Si on itself. The slab was cut from the crystal at rev-vdW-DF2's lattice (a = 4.891 Å), and is 6.7 Å thick, with its lowest 44% of atoms held and Si outermost. In rev-vdW-DF2 it had the lowest surface energy of 15 endings of 5 low-index faces that aren't polar, each in its smallest cell, at chemical potentials midway between those of the film's equilibria with its two neighbouring solids. In rev-vdW-DF2's tests of this slab with Cl, CO and an adatom, a finer k-mesh than the energies' moved an energy of adsorption by up to 0.008 eV (0.5%), a wider cell (where the site was the same) by 0.005 eV (0.3%), and more held layers by 0.05 eV (3.1%), where the percentages are of those energies' mean size.", "method": "Plane-wave PAW DFT in our DFT code. rev-vdW-DF2 made the structures and vibrations, from starts that learned potentials proposed, and r²SCAN+rVV10, optB88-vdW and RPBE are single points on those structures. optB88-vdW is close kin to rev-vdW-DF2, so their agreement shows little. RPBE has no dispersion, so it binds large fragments too weakly, to the slab and to each other. A star marks what is adsorbed. Energies are electronic, with no zero-point energy unless they say so. PET-MAD ran with D3 dispersion. The slab is Mo48Si24, with its lowest 32 atoms held, in a cell of 1.35 nm² by 22.5 Å, with a dipole correction. Its k-mesh is 2×2 shifted for structures and 3×3 shifted for energies, which are extrapolated from a Gaussian smearing of 0.2 eV. Each energy had a search for lower electronic states. rev-vdW-DF2's also tested for a magnet, and the other methods have spin only where it found one. In a bond or a structure the slab's atoms are marked (s) and the layer's (l), and z is from the slab's highest atom under the layer alone. Atoms count as bonded within 1.22 times the sum of their covalent radii plus 0.1 Å, and hollows of different stacking aren't told apart. Wavenumbers are with the slab held still, so by the reduced mass the stretch of a bond to one of its atoms is too low, by up to about half where that atom is much the lighter. The layer is held still too, so the stretch of a heavy atom's bond to one of its light atoms can be several times too low. The layer's copies are spectators, and whatever the equation names is added to them. Every structure has that same count, which stay whole on the slab but are arranged anew, and its energy is taken against the layer alone, as its own search arranged it, which needn't be the lowest way. What is added can squeeze the spectators into the rest of a small cell, which can cost more than on a wide face at this coverage. Only a metal atom that is added, bare or in a complex, may bond to spectators, and not if one of its ligands is their like. Any other bond to one counts as another species, and so as another step. Whether such a layer would form, or last at a process's temperature, isn't tested here. Each reactant and product is at its lowest found, in a cell of its own with the whole layer. But SiH3N(CH3)2* was sought by landing the free molecule, so a lower form may lie behind a barrier. A path may pass through such a form, and the values still count from the given one.", "the_layer_alone_in_rev-vdW-DF2": {"copies_by_their_bonds": {"P to 1 Mo": 5}}, "search": "The learned potential PET-MAD began 18 scans and 40 guesses with the bonds half made, tried tops in 80 further arrangements of the spectators, and refined the lowest. DFT tried 1 of its lowest paths, and a lower one may exist. Moves between sites, of the spectators too, are taken to be faster than the step.", "known_errors": ["Against 15 barriers of small molecules on Ru, Rh, Ir and NiAl, derived from measurements (three are those of functionals that match molecular beams, one of them RPBE), the mean absolute error was 0.41 eV (46% of the mean size) in rev-vdW-DF2, 0.50 (55%) in r²SCAN+rVV10, 0.35 (39%) in optB88-vdW and 0.16 (18%) in RPBE. On average rev-vdW-DF2 put the 7 from the gas 0.56 eV (77%) too low, the 5 splittings on the surface 0.29 eV (31%) too low and the 3 recombinations 0.28 eV (22%) too high. In rev-vdW-DF2, 29 differences between them of over 0.2 eV (0.87 on average) were 58% off, and 86% had the right sign. So rev-vdW-DF2 missed our pass mark (0.2 eV and 25%, with differences under 50% off and 85% right in sign). RPBE met it. Trends between faces are barely tested. No measured case had a halogen, a precursor or a large ligand, or was on Mo or a silicide.", "That check is of clean faces. Among spectators only two values were checked, water's binding among O on Ru and CO's barrier to burning among O on Rh (with 0.44 of a layer, against the measured 0.5), and the mean absolute error was 0.18 eV (20% of the mean size) in rev-vdW-DF2, 0.33 (37%) in r²SCAN+rVV10, 0.18 (21%) in optB88-vdW and 0.27 (30%) in RPBE. These are too few for a pass.", "A lower arrangement may exist. A fragment that is no step's reactant has seldom had such a start.", "Of 161 random states and tops on covered faces, a search twice as long from another seed found one lower by over 0.1 eV for 29 (18%), by 1.12 eV at most, and only a higher one for 25. It found one for 1 of the 2 that had none.", "In 14 random cases with no spin in the narrower cells, VASP's r²SCAN+rVV10 gave the saddles' heights over their two ends within 0.008 eV of this program's on average (1.0% of their mean size), and 0.04 eV at worst."], "outcome": "The top is a saddle that was converged on DFT's forces, with a negative curvature along its mode. DFT relaxations from its two sides gave the structures before and after it. Those could stop at 0.05 eV/Å, so either may be a shelf and no true minimum.", "top_above_the_reactants_eV": {"covered": {"rev-vdW-DF2": 1.41, "r²SCAN+rVV10": 1.56, "optB88-vdW": 1.29, "RPBE": 1.45, "range": "0.27 eV, 19% of their mean size (0.27 eV without RPBE)"}, "clean": {"rev-vdW-DF2": 1.54, "r²SCAN+rVV10": 1.66, "optB88-vdW": 1.52, "RPBE": 1.6}}, "top_above_the_free_molecule_eV": {"covered": {"rev-vdW-DF2": 0.0, "r²SCAN+rVV10": -0.09, "optB88-vdW": -0.03, "RPBE": 1.85, "range": "1.94 eV, 394% of their mean size (0.09 eV without RPBE)", "signs": "differ, but only by RPBE's"}, "clean": {"rev-vdW-DF2": -0.73, "r²SCAN+rVV10": -0.8, "optB88-vdW": -0.57, "RPBE": 0.49}}, "rise_of_the_top_from_the_clean_face_eV": {"rev-vdW-DF2": 0.73, "r²SCAN+rVV10": 0.72, "optB88-vdW": 0.54, "RPBE": 1.36, "range": "0.82 eV, 98% of their mean size (0.19 eV without RPBE)", "signs": "agree"}, "entrance": "PET-MAD pressed the molecule through the layer onto the slab and lifted it off in several ways, and DFT relaxed only the highest point of the lowest one or two, with the height of its centre held and springs that keep its bonds from stretching far, which can raise it. A point whose layer then moved by over 0.8 Å is passed over, so the easiest way in may be lower. It lay 2.7 Å from the slab, and at -0.44 eV against the free molecule in rev-vdW-DF2. So no clear barrier over the gas was seen, but the potential may hide one further in.", "rates": {"about": "By transition-state theory, at kT/h over the highest in free energy of the top and the two sides, with no tunnelling, diffusion or count of equivalent paths. Where two fragments meet, a constant is per site, and is to be multiplied by both coverages. The adsorbate's atoms vibrate harmonically on a rigid slab, with imaginary modes and those under 50 cm⁻¹ raised to that, which understates the entropy of what is loosely bound. They leave out the layer's own vibrations and the entropy of its arrangements. The products apart have no energy here, so no rise to them is counted.", "°C": [200, 300, 400], "forward": {"rev-vdW-DF2_zero_point_change_to_the_top_eV": -0.07, "rev-vdW-DF2_prefactor_over_the_top_at_300_°C_per_s": "6.5e+13", "log10_rate_constant_per_s": {"rev-vdW-DF2": [-0.5, 2.1, 3.9], "r²SCAN+rVV10": [-2.1, 0.8, 2.8], "optB88-vdW": [0.7, 3.1, 4.8], "RPBE": [-1.0, 1.7, 3.6], "range": [2.8, 2.3, 2.0], "range_without_RPBE": [2.8, 2.3, 2.0]}}, "from_the_gas": {"about": "Of an ideal gas that is trapped at every collision, and then either leaves or takes this step, on 15 sites a nm². It assumes a free way to where the path begins, which may be a ready hole in the layer, so the real chance may be orders of magnitude lower.", "collisions_per_site_and_s_at_10_Pa": [9300.0, 8500.0, 7800.0], "log10_chance_per_collision_if_the_way_in_is_free": {"rev-vdW-DF2": [-5.9, -5.7, -5.6], "r²SCAN+rVV10": [-4.9, -5.0, -5.0], "optB88-vdW": [-5.5, -5.4, -5.4], "RPBE": [-25.6, -22.0, -19.5], "range": [20.7, 17.0, 14.5], "range_without_RPBE": [1.0, 0.7, 0.6]}}}, "in_rev-vdW-DF2": {"apart": {"SiH3N(CH3)2*": "N to 1 Si; Si to 2 Mo and 2 Si; H to 1 Mo (×2)", "SiH3*": "Si to 3 Mo and 1 Si; H to 1 Mo"}, "along_the_path": {"before": {"eV_against_the_top_on_the_structures_mesh": -1.16, "parting_N5–Si10_Å": 1.96, "bonded": "N to 1 Si; Si to 1 Mo; H to 1 Mo"}, "top": {"eV_against_the_top_on_the_structures_mesh": 0.0, "parting_N5–Si10_Å": 3.12, "bonded": "N to 1 Si; Si to 1 Mo and 1 Si; H to 1 Mo"}, "after": {"eV_against_the_top_on_the_structures_mesh": -0.25, "parting_N5–Si10_Å": 3.54, "bonded": "N to 1 Si; Si to 1 Mo and 1 Si; H to 1 Mo"}}, "at_the_top": {"bonds_to_the_slab_Å": {"N5–Si(s)": [1.77], "Si10–Mo(s)": [2.49], "Si10–Si(s)": [2.63], "H13–Mo(s)": [1.83]}, "own_bonds_Å": {"C1–N5": 1.46, "N5–C6": 1.46, "Si10–H11": 1.48, "Si10–H12": 1.49, "Si10–H13": 1.63}, "bader_charge_e": -0.65, "bader_charges_e": {"C1": 0.34, "N5": -1.41, "C6": 0.33, "Si10": 1.81}, "work_function_eV": {"the_layer_alone": 5.36, "with_it": 4.98}, "wavenumbers_cm-1": "130i 55 94 133 165 166 244 269 272 288 313 424 497 516 612 681 915 946 1027 1059 1099 1153 1224 1370 1381 1388 1402 1409 1437 1473 1530 2185 2217 2848 2878 2894 2937 2968 2975", "to_the_nearest_spectators_Å": ["H7–F(l) 2.24", "H11–F(l) 2.29", "H3–F(l) 3.05"], "structure_Å": "C1 0.00 0.00 2.59; H2 0.41 -0.80 1.94; H3 0.85 0.64 2.88; H4 -0.39 -0.48 3.50; N5 -1.03 0.75 1.89; C6 -1.93 1.51 2.75; H7 -2.53 0.85 3.41; H8 -1.37 2.19 3.42; H9 -2.63 2.10 2.14; Si10 0.25 3.59 1.89; H11 -0.20 4.56 2.92; H12 0.78 2.44 2.66; H13 1.55 4.34 1.26; Si(s) -1.36 0.40 0.19; Mo(s) 1.12 3.83 -0.44; Si(s) -1.31 4.65 0.05; F(l) -3.82 -0.87 2.81; F(l) -2.08 5.88 2.95; F(l) 3.73 1.65 2.80"}}, "notes": ["In RPBE the reactant lies above the free molecule at this structure, so barriers and rates from that state mean little there."], "run_times": ["a search for a fragment's layers with the learned potential PET-MAD (120 atoms): 2,661 s on 16 vCPUs (AMD EPYC).", "anneals by molecular dynamics, and relaxations with a learned potential, and not DFT (92 atoms): 115 s on one shared H100.", "relaxations with a learned potential, and not DFT (92 atoms): 2 s on one shared H100.", "rev-vdW-DF2 relaxation of a slab in our DFT code, 5 runs (92 atoms): 112 to 256 s each on 16 vCPUs (AMD EPYC, Intel Xeon).", "rev-vdW-DF2 single point on a slab in our DFT code, with a search for lower electronic states, 3 runs (92 to 105 atoms): 21 to 1,034 s each on 16 vCPUs (AMD EPYC, Intel Xeon).", "a search for a fragment's poses with the learned potential PET-MAD (85 atoms): 787 s on 16 vCPUs (AMD EPYC).", "a search for a step's saddles with the learned potential PET-MAD, 2 runs (85 to 105 atoms): 1,164 to 1,619 s each on 16 vCPUs (AMD EPYC, Intel Xeon).", "a search for a fragment's poses among spectators with the learned potential PET-MAD (105 atoms): 996 s on 16 vCPUs (Intel Xeon).", "rev-vdW-DF2 search for a saddle and its ends in our DFT code, with the learned potential PET-MAD choosing the steps (105 atoms): 1,553 s on 16 vCPUs (Intel Xeon).", "r²SCAN+rVV10 single point on a slab in our DFT code, with a search for lower electronic states, 2 runs (92 to 105 atoms): 239 to 511 s each on 16 vCPUs (AMD EPYC, Intel Xeon).", "optB88-vdW single point on a slab in our DFT code, with a search for lower electronic states, 2 runs (92 to 105 atoms): 75 to 176 s each on 16 vCPUs (AMD EPYC, Intel Xeon).", "RPBE single point on a slab in our DFT code, with a search for lower electronic states, 2 runs (92 to 105 atoms): 72 s each on 16 vCPUs (AMD EPYC, Intel Xeon).", "rev-vdW-DF2 force constants of an adsorbate by finite differences in our DFT code, 3 runs (105 atoms): 1,330 to 2,063 s each on 16 vCPUs (Intel Xeon)."]}